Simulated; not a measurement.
{"reaction": "SbF3 + NH3 → SbF2(NH2) + HF", "what": "Exchange of F in antimony trifluoride with NH3, in the gas", "ligands": {"NH2": "amido"}, "about": "Each species is calculated as one uncharged molecule in vacuum, in its lowest form found, whatever its form in a real solid, liquid or vapour. Molecules are chosen to fill series, and some have never been made.", "series": ["Exchange of F in MF3 with NH3, in the gas", "Exchange of X in SbX3 with NH3, in the gas"], "method": {"program": "The DFT code, in Gaussian basis sets, with all electrons and scalar relativity (X2C).", "structures": "Shapes, conformers and spins were searched with the learned potential OrbMol-v2. The lowest few of each spin were then relaxed in PBE0-D3(BJ), which also gave the harmonic vibrations. That used x2c-TZVPPall on C and H, and the energies' basis on other atoms.", "energies": "Single points on those structures, each with a search for lower electronic states, in x2c-TZVPPall (quadruple zeta from K on) with added diffuse functions, and with no counterpoise correction. Open shells are unrestricted, and so is a singlet where that lowers it. Each species has the spin that is lowest in ωB97M-V, which is the main method. ωB97M(2) is a double hybrid.", "CCSD(T)": "On restricted Hartree–Fock orbitals, in x2c-TZVPPall, plus MP2's change on going to x2c-QZVPPall with added diffuse functions. Hf to Hg instead have cc-pwCVTZ-PP and cc-pwCVQZ-PP, with core potentials. The valence is correlated, with any shells just under it, and the rest is frozen. It isn't extrapolated to a complete basis.", "thermal_terms": "An ideal gas at 1 bar, of rigid rotors with PBE0-D3(BJ)'s unscaled harmonic vibrations. The entropy of modes under about 100 cm⁻¹ is damped by Grimme's formula. Only one conformer counts, so entropies and free energies of floppy molecules are rough. All the methods share these terms, and the spin–orbit shift.", "charges_and_bond_orders": "Intrinsic charges and spin populations come from the DFT code's own form of intrinsic atomic orbitals, and bond orders are Wiberg–Mayer indices in similar orbitals.", "spin_orbit_coupling": "Its shift is that of self-consistent two-component PBE0, in a triple-zeta basis with spin–orbit core potentials on heavy atoms. A light degenerate radical has its first-order lowering instead, and a free F, Cl or Br atom has its hydride's shift plus that lowering (an atom's from the DFT code's built-in PBE atom)."}, "check_against_measurements": "This reaction counts as unchecked, as the check had too few cases like it. On 30 measured exchange enthalpies (nearly all the mean, per ligand, of replacing all of a centre's halides, methyls or hydrides with HF or water), ωB97M-V is off by a mean of 5 kJ/mol (11%), and passes the marks that were set beforehand.", "check_of_the_search": "Of 139 random reactions that were searched again, with 2.5 times the effort and other random starts, 0 of 263 species and 2 of 32 saddles came out over 4 kJ/mol lower. The largest fall in a barrier was 41 kJ/mol (13%). The reaction enthalpies moved by a mean of 0.1 kJ/mol (0.04%). That leaves out 1 whose repeat hadn't ended.", "products_less_reactants": {"enthalpy_at_298_K_kJ_per_mol": {"ωB97M-V": 59.7, "PBE0-D3(BJ)": 55.4, "r²SCAN-D4": 65.3, "ωB97M(2)": 59.4, "CCSD(T)": 52.8}, "agreement": "The 5 values agree on its sign. They span 12 kJ/mol, or 21% of ωB97M-V's.", "its_parts_kJ_per_mol": {"ωB97M-V electronic energy": 64.0, "spin–orbit shift": -0.4, "PBE0-D3(BJ) zero-point energy": -5.2, "heating to 298 K": 1.3}, "PBE0-D3(BJ)_entropy_at_298_K_J_per_mol_K": 11, "ωB97M-V_Gibbs_energy_at_1_bar_kJ_per_mol": {"298 K": 56, "500 K": 54, "700 K": 50}, "D3(BJ)_dispersion's_part_of_PBE0's_value_kJ_per_mol": -2.8}, "barrier": {"path": "One step, in the reactant's spin, in which one molecule of the co-reactant binds to the centre, and passes a hydrogen to the leaving ligand's donor atom. No other mechanism was searched, and one may be faster. Any complex of the two reactants isn't calculated here. Where a Lewis acid meets a base such as NH3 or H2O, the barrier from their complex can be higher by 100 kJ/mol or more.", "search": "It's the lowest found in 16 tries with the learned potential OrbMol-v2, refined in PBE0-D3(BJ). It was followed downhill to both sides in PBE0-D3(BJ) too.", "check_against_measurements": "This kind of step is unchecked, as the check had no such case. A check on 9 measured activation energies (of β-hydride elimination from alkyls of B, Al and Ga, and of the decay of SiH4, Si2H6 and GeH4) missed its marks, as only 5 gave a saddle in PBE0. With ωB97M-V added for such saddles, 9 of the same cases give one, and ωB97M-V is off by a mean of 10 kJ/mol (6.3%), and most on Si2H6, whose saddle lies under its products. Its changes between like molecules are 83% off, and too few are clear for a verdict.", "notes": ["In enthalpy the saddle lies below the separate products, so parting those takes more than this barrier."], "from_the_separate_reactants_to_the_saddle_without_tunnelling": {"enthalpy_at_298_K_kJ_per_mol": {"ωB97M-V": 31.6, "PBE0-D3(BJ)": 20.8, "r²SCAN-D4": 22.0, "ωB97M(2)": 35.2, "CCSD(T)": 32.8}, "agreement": "The 5 values agree on its sign. They span 14 kJ/mol, or 46% of ωB97M-V's.", "its_parts_kJ_per_mol": {"ωB97M-V electronic energy": 38.4, "spin–orbit shift": -0.1, "PBE0-D3(BJ) zero-point energy": -1.6, "heating to 298 K": -5.0}, "PBE0-D3(BJ)_entropy_at_298_K_J_per_mol_K": -141, "ωB97M-V_Gibbs_energy_at_1_bar_kJ_per_mol": {"298 K": 74, "500 K": 103, "700 K": 132}, "D3(BJ)_dispersion's_part_of_PBE0's_value_kJ_per_mol": -7.1}, "saddle_in_PBE0-D3(BJ)": {"imaginary_wavenumber_cm⁻¹": 557, "breaking": [{"bond": "N–H", "length_Å": 1.286, "order": 0.45}, {"bond": "Sb–F", "length_Å": 2.429, "order": 0.18}], "forming": [{"bond": "F–H", "length_Å": 1.134, "order": 0.38}, {"bond": "Sb–N", "length_Å": 2.104, "order": 0.7}], "moving_hydrogen's_intrinsic_charge_e": 0.39, "centre's_intrinsic_charge_e": 1.63, "atoms_Å": "Sb 0.000 0.000 0.000; F 1.030 -0.433 -1.569; F 1.571 0.266 1.020; F -1.025 -0.606 2.117; N -0.020 -2.022 0.583; H -0.606 -1.535 1.619; H -0.548 -2.653 -0.007; H 0.924 -2.376 0.688"}}, "rates": {"method": "Transition-state theory for this one path, with no tunnelling or recrossing, for a free precursor molecule in 100 Pa of the co-reactant. It's capped where the step or its reverse would outrun the collisions of hard spheres 5 Å across. Where the two bind by over about 90 kJ/mol, most of the precursor can be held as their complex, and reacts more slowly than this. It's the forward rate alone, in the high-pressure limit, so a small molecule at a reactor's pressure can be far slower, and a surface far faster. The rates aren't checked against measurements, and an error of 10 kJ/mol changes one 8-fold at 300 °C. The methods share their entropies, whose error can be tenfold too, and isn't in the spread.", "200 °C": {"log10_of_the_rate_per_s": {"ωB97M-V": -0.9, "PBE0-D3(BJ)": 0.3, "r²SCAN-D4": 0.1, "ωB97M(2)": -1.3, "CCSD(T)": -1.1}, "spread_across_methods_in_powers_of_ten": 1.6, "in_ωB97M-V": {"set_by": "the saddle", "ΔH_kJ_per_mol": 32, "log10_of_the_prefactor_of_exp(−ΔH/RT)_per_s": 2.6}}, "300 °C": {"log10_of_the_rate_per_s": {"ωB97M-V": -0.3, "PBE0-D3(BJ)": 0.7, "r²SCAN-D4": 0.6, "ωB97M(2)": -0.6, "CCSD(T)": -0.4}, "spread_across_methods_in_powers_of_ten": 1.3, "in_ωB97M-V": {"set_by": "the saddle", "ΔH_kJ_per_mol": 32, "log10_of_the_prefactor_of_exp(−ΔH/RT)_per_s": 2.7}}, "400 °C": {"log10_of_the_rate_per_s": {"ωB97M-V": 0.2, "PBE0-D3(BJ)": 1.1, "r²SCAN-D4": 1.0, "ωB97M(2)": -0.1, "CCSD(T)": 0.1}, "spread_across_methods_in_powers_of_ten": 1.1, "in_ωB97M-V": {"set_by": "the saddle", "ΔH_kJ_per_mol": 33, "log10_of_the_prefactor_of_exp(−ΔH/RT)_per_s": 2.8}}}, "species": [{"species": "SbF3", "name": "antimony trifluoride", "formula": "F3Sb", "spin": "singlet", "starts_relaxed": {"by the learned potential": 16, "by DFT, until clearly higher": 3}, "in_PBE0-D3(BJ)": {"bonds_to_the_centre": [{"ligand": "F", "count": 3, "distances_Å": {"Sb–F": 1.886}, "bond_order": 0.66, "relaxed_force_constant_N_per_m": 405, "ligand's_intrinsic_charge_e": -0.58}], "angles_degrees": {"F–Sb–F": [95]}, "centre's_charge_e": {"intrinsic": 1.75, "Bader": 2.14}, "dipole_moment_D": 3.68, "highest_filled_level_eV": -9.79, "orbital_gap_eV": 8.09, "zero_point_energy_kJ_per_mol": 15.5, "entropy_at_298_K_J_per_mol_K": 303, "strongest_harmonic_infrared_bands_[cm⁻¹,km/mol]": [[198, 9], [245, 23], [641, 228], [667, 72]], "atoms_Å": "Sb 0.000 0.000 0.000; F 1.598 -0.877 -0.484; F 0.838 1.648 0.371; F 0.037 -0.594 1.789"}}, {"species": "NH3", "name": "ammonia", "formula": "H3N", "smiles": "N", "spin": "singlet"}, {"species": "SbF2(NH2)", "name": "amidodifluoroantimony", "formula": "H2F2NSb", "spin": "singlet", "starts_relaxed": {"by the learned potential": 24, "by DFT, until clearly higher": 3}, "in_PBE0-D3(BJ)": {"bonds_to_the_centre": [{"ligand": "F", "count": 1, "distances_Å": {"Sb–F": 1.911}, "bond_order": 0.6, "relaxed_force_constant_N_per_m": 355, "ligand's_intrinsic_charge_e": -0.61}, {"ligand": "F", "count": 1, "distances_Å": {"Sb–F": 1.899}, "bond_order": 0.62, "relaxed_force_constant_N_per_m": 382, "ligand's_intrinsic_charge_e": -0.6}, {"ligand": "NH2", "count": 1, "distances_Å": {"Sb–N": 1.979}, "bond_order": 0.97, "relaxed_force_constant_N_per_m": 292, "ligand's_intrinsic_charge_e": -0.34}], "angles_degrees": {"F–Sb–F": [92], "F–Sb–N": [93, 99]}, "centre's_charge_e": {"intrinsic": 1.55, "Bader": 1.96}, "dipole_moment_D": 3.38, "highest_filled_level_eV": -8.26, "orbital_gap_eV": 6.97, "zero_point_energy_kJ_per_mol": 76.1, "entropy_at_298_K_J_per_mol_K": 333, "strongest_harmonic_infrared_bands_[cm⁻¹,km/mol]": [[411, 158], [606, 112], [630, 102], [661, 46], [3677, 32]], "atoms_Å": "Sb 0.000 0.000 0.000; F -1.376 0.149 -1.317; F 1.194 -0.773 -1.259; N -0.493 -1.760 0.760; H -0.788 -2.475 0.110; H -1.063 -1.773 1.592"}}, {"species": "HF", "name": "hydrogen fluoride", "formula": "HF", "smiles": "F", "spin": "singlet"}], "run_times": ["search over shapes, conformers and spins, with the learned potential OrbMol-v2, 4 runs (2 to 6 atoms): 10 to 28 s each on 4 vCPUs (AMD EPYC).", "PBE0-D3(BJ) relaxations and vibrations, in the DFT code, 4 runs (2 to 6 atoms): 4 to 182 s each on 4 vCPUs (AMD EPYC).", "single points in four functionals, with PBE0's charges and bond orders, in the DFT code, 5 runs (2 to 8 atoms): 9 to 74 s each on 4 vCPUs (AMD EPYC).", "PBE0 single points without and with spin–orbit coupling, in the DFT code, 5 runs (2 to 8 atoms): 3 to 10 s each on 4 vCPUs (AMD EPYC).", "CCSD(T) in a triple-zeta basis, and MP2 in a quadruple-zeta one, in the DFT code, 3 runs (4 to 8 atoms): 19 to 50 s each on 8 vCPUs (AMD EPYC).", "CCSD(T) in a triple-zeta basis, and MP2 in a quadruple-zeta one, in the DFT code, 2 runs (2 to 4 atoms): 3 s each on 4 vCPUs (AMD EPYC).", "search for the saddle point, with the learned potential OrbMol-v2 (8 atoms): 76 s on 4 vCPUs (AMD EPYC).", "PBE0-D3(BJ) saddle search and vibrations, in the DFT code (8 atoms): 340 s on 4 vCPUs (AMD EPYC)."]}